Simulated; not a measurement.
{"formula": "Ca4TeSe3", "space_group": "P2/c", "property": "electronic permittivity and Born charges", "method": {"name": "HSE06 perturbation theory, with the ions held, on the structure from r²SCAN+rVV10", "program": "dft", "known_error": "In our tests of HSE06 on 19 crystals without moments, the electronic permittivity was typically 2% from the measured one, and at worst 35% too low."}, "notes": ["The indices and the reflectance, at normal incidence, hold well below the gap and above the vibrations, and the polarisability is by Clausius and Mossotti's relation. A single permittivity is a mean over directions, and the single index and the reflectance follow from the mean electronic permittivity. The principal indices are listed lowest first, and the birefringence is their spread.", "Tensors have x along a and y in the plane of a and b, and a Born tensor is that of the atom at its site's listed position, with a row for each direction of the field. An element's sites are numbered in the structure's order.", "The structure's stability wasn't tested in HSE06.", "The values leave out spin–orbit coupling.", "The remaining notes are on the crystal's structure and ground state.", "The gap in r²SCAN+rVV10 is typically 20 to 30% too narrow, by our tests.", "With spin–orbit coupling a gap in r²SCAN+rVV10 is usually too narrow, so it needn't be nearer the real one than the gap without."], "caution": "Some of these results are doubtful; see the notes after them.", "structure": {"cell": {"a": 7.377, "b": 8.523, "c": 7.371, "beta": 109.51}, "sites": [["Ca", "4g", 0.2521, 0.1178, 0.0077], ["Ca", "4g", 0.2634, 0.3673, 0.4978], ["Te", "2e", 0, 0.6257, 0.25], ["Se", "2e", 0, 0.1231, 0.25], ["Se", "2f", 0.5, 0.3728, 0.25], ["Se", "2f", 0.5, 0.8769, 0.25]], "relaxed_in": "r²SCAN+rVV10", "starting_structure": "a calculated one from the Alexandria database"}, "values": {"electronic_permittivity": 5.19, "refractive_index": 2.28, "principal_refractive_indices": [2.276, 2.277, 2.279], "birefringence": 0.003, "reflectance_below_the_gap": 0.152, "electronic_polarisability_Å3_per_formula_unit": 30.4, "electronic_permittivity_tensor": [[5.18, 0, 0], [0, 5.18, 0], [0, 0, 5.19]], "born_charges_e": [{"site": "Ca1", "mean": 2.33, "tensor": [[2.3, -0.02, 0.03], [-0.02, 2.37, -0.03], [0.03, -0.03, 2.32]]}, {"site": "Ca2", "mean": 2.31, "tensor": [[2.35, -0.03, -0.03], [-0.02, 2.28, -0.03], [-0.03, -0.03, 2.31]]}, {"site": "Te", "mean": -2.15, "tensor": [[-2.16, 0, 0], [0, -2.14, 0], [0, 0, -2.14]]}, {"site": "Se1", "mean": -2.39, "tensor": [[-2.38, 0, 0.01], [0, -2.41, 0], [0.01, 0, -2.4]]}, {"site": "Se2", "mean": -2.38, "tensor": [[-2.42, 0, 0.03], [0, -2.35, 0], [0.03, 0, -2.39]]}, {"site": "Se3", "mean": -2.37, "tensor": [[-2.35, 0, -0.04], [0, -2.4, 0], [-0.04, 0, -2.36]]}]}, "ground_state": {"method": "r²SCAN+rVV10", "program": "dft", "energy_above_hull_meV_per_atom": 20, "magnetic_order": "none"}, "notes_on_the_results": {"notes": ["Those differ slightly, which adds to the error of any difference between the runs, and can by itself fail a check.", "The field's k-mesh was a little too coarse. So HSE06's response is corrected by two thirds of the change that r²SCAN shows from that mesh to a converged one, since HSE06's electronic permittivity changed by about that share in our tests. Uncorrected, the mean electronic permittivity is 5.05."]}, "run_times": {"this_property": ["HSE06 single point (16 atoms, 8 k-points): 15 s on 16 vCPUs (AMD EPYC).", "HSE06 DFPT permittivity and Born charges with their ground state (16 atoms, 8 k-points): 15 min on 16 vCPUs (Intel Xeon).", "r²SCAN DFPT permittivity and Born charges with their ground state (16 atoms, 8 k-points): 1.9 min on 16 vCPUs (Intel Xeon).", "r²SCAN DFPT permittivity and Born charges with their ground state (16 atoms, 40 k-points, further k-points of its own for the field's response): 54 s on 16 vCPUs (AMD EPYC).", "Together these used 4.9 vCPU-hours."]}}